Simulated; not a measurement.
{"formula": "Y2Fe17", "space_group": "R-3m", "property": "plasma frequency and Fermi velocity", "method": {"name": "r²SCAN", "program": "The DFT code and BoltzTraP2 26.3.1", "known_error": "In our tests on 28 metals, its plasma frequencies missed the measured ones by 13% in the median and were mostly too high, most of all in the magnets Fe and FeSn, at 1.7 and 2.6 times the measured."}, "notes": ["BoltzTraP2 interpolated the bands from 1794 irreducible k-points. The sums over the Fermi surface are at 300 K, without spin–orbit coupling. The plasma frequency is Drude's, unscreened. All electrons are taken to have one mean free path λ, which isn't calculated. Correlations that make electrons heavier are left out.", "These are the figures of the magnetic order that is given, and can change much with that order.", "The remaining notes are on the crystal's structure and ground state.", "r²SCAN puts the magnetic metals Cr, Fe and Co too low in energy beside many of their compounds, so one that has been made can seem unstable, most of all where that element is among its competing phases.", "r²SCAN can give a metal moments that are too large, or that the real one lacks, and can choose the wrong order."], "values": {"plasma_frequency_eV": 3.29, "rms_fermi_velocity_1e5_m_per_s": 3.33, "resistivity_times_mean_free_path_1e-16_ohm_m2": 21.7, "lowest_plasma_frequency_eV": 3.26, "highest_plasma_frequency_eV": 3.33, "resistivity_times_mean_free_path_along_best_axis_1e-16_ohm_m2": 19.1, "resistivity_times_mean_free_path_along_worst_axis_1e-16_ohm_m2": 23.2, "spin_polarisation_of_current_percent": 78}, "structure": {"cell": {"a": 8.559, "c": 12.355}, "sites": [["Y", "6c", 0, 0, 0.3397], ["Fe", "6c", 0, 0, 0.0966], ["Fe", "9d", 0.5, 0, 0.5], ["Fe", "18f", 0.2925, 0, 0], ["Fe", "18h", 0.1663, 0.8337, 0.1784]], "relaxed_in": "r²SCAN", "starting_structure": "a calculated one from the Materials Project"}, "ground_state": {"method": "r²SCAN", "program": "dft", "energy_above_hull_meV_per_atom": 12, "magnetic_order": "ferromagnetic"}, "notes_on_the_results": {"notes": ["The plasma frequency is 3.26 eV in the ab plane and 3.33 along c, with a root mean square of 3.29.", "The resistivity times λ is 23.2 × 10⁻¹⁶ Ω m² in the ab plane and 19.1 along c, with a harmonic mean of 21.7.", "The mean plasma frequency is 3.10 eV for the majority spin and 1.09 eV for the minority spin, which add in squares. In these sums the two spins have 0.13 and 0.39 states per eV and atom, with root-mean-square velocities of 6.34 and 1.27 × 10⁵ m/s. With one relaxation time, the current's spin polarisation is 78%, in favour of the majority spin."]}, "run_times": {"this_property": ["r²SCAN single point with band energies, 23 runs (19 atoms, 400 k-points, spin-polarised): from 36 s (bands at 44 k-points) to 63 s (bands at 224 k-points) on 16 vCPUs (AMD EPYC), summing to 20 min.", "BoltzTraP2, band interpolation and Boltzmann transport, 5 runs (19 atoms): from 7 s (17 bands, 44 irreducible k-points) to 30 s (19 bands, 1,794 irreducible k-points) on 4 vCPUs (AMD EPYC), summing to 75 s.", "Together these used 5.3 vCPU-hours."]}}